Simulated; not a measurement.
{"formula": "Na2CdPuSe4", "space_group": "P2/m", "property": "electric field gradients and quadrupole couplings", "method": {"name": "r²SCAN+rVV10", "program": "dft", "known_error": "In our tests on 74 crystals, none a known magnet or with a U, 83 quadrupole couplings lay typically 10% from the measured ones, but small ones can be far off, and in four salts with nearly degenerate d orbitals Fe's Mössbauer splittings were mostly 1.6 to 3 times too large."}, "notes": ["The gradients are for atoms at rest. Vzz is the tensor's principal value of largest size. A coupling is the size of eQVzz/h, for the isotope's tabulated quadrupole moment Q (Stone, IAEA, INDC(NDS)-0833, 2021). A site's number counts its element's sites in the structure's order.", "Spin–orbit coupling is left out, which can move the gradients at and beside Pu. In our tests it moved some heavy elements' by next to nothing, and Bi's in Bi₂Se₃ by over half.", "The gradients are those of the magnetic state, whose order, uneven filling of the orbitals or slight distortion can give a site a gradient or an asymmetry that the structure's symmetry forbids. Where it makes a site's atoms differ, the largest is given. An NQR line leaves out the hyperfine field of that order, which would split it.", "The remaining notes are on the crystal's structure and ground state.", "A partly filled 5f shell has several states in r²SCAN, and a calculation can end in one that is up to 0.1 eV per atom above the lowest, with another gap and another ranking of the magnetic orders.", "r²SCAN puts the filled 5f levels of plutonium too high and the empty ones too low, so the real gap may be much wider than r²SCAN's.", "r²SCAN+rVV10 can choose the wrong magnetic order, or give one to a crystal that really has none."], "caution": "Some of these results are doubtful; see the notes after them.", "structure": {"cell": {"a": 6.961, "b": 4.124, "c": 7.3, "beta": 109.34}, "sites": [["Na", "1a", 0, 0, 0], ["Na", "1e", 0.5, 0.5, 0], ["Cd", "1f", 0, 0.5, 0.5], ["Pu", "1g", 0.5, 0, 0.5], ["Se", "2m", 0.2447, 0, 0.7276], ["Se", "2n", 0.2608, 0.5, 0.2639]], "relaxed_in": "r²SCAN+rVV10", "starting_structure": "a calculated one from the Alexandria database"}, "values": {"sites": {"Na1": {"Vzz_1e21_V_per_m2": -0.144, "asymmetry": 0.19, "Vzz_axis": "at 56° to its shortest bond (to Se)", "isotope": "23Na", "quadrupole_coupling_size_MHz": 0.362, "highest_NQR_line_MHz": 0.182}, "Na2": {"Vzz_1e21_V_per_m2": -0.25, "asymmetry": 0.44, "Vzz_axis": "at 24° to its shortest bond (to Se)", "isotope": "23Na", "quadrupole_coupling_size_MHz": 0.621, "highest_NQR_line_MHz": 0.32}, "Cd": {"Vzz_1e21_V_per_m2": 2.76, "asymmetry": 0.48}, "Pu": {"Vzz_1e21_V_per_m2": null}, "Se1": {"Vzz_1e21_V_per_m2": 6.98, "asymmetry": 0.49}, "Se2": {"Vzz_1e21_V_per_m2": -3.55, "asymmetry": 0.33}}}, "ground_state": {"method": "r²SCAN+rVV10", "program": "dft", "energy_above_hull_meV_per_atom": 27, "magnetic_order": "antiferromagnetic"}, "notes_on_the_results": {"notes": ["In 10²¹ V/m², Vzz comes out as +8.74 (asymmetry 0.95) at Pu. That isn't given as a value, since the f shell may be partly filled, and this calculation can't be relied on for which of its orbitals are filled.", "Where the asymmetry is near 1, Vzz's sign and axis say little.", "The remaining notes are on the crystal's structure and ground state.", "The ground state's moments on plutonium are the spins alone, without the orbital moments that spin–orbit coupling brings. The real moments on plutonium, and their order, may be quite different, or they may vanish."]}, "run_times": {"this_property": ["r²SCAN+rVV10 single point with electric field gradients (16 atoms, 120 k-points, spin-polarised): 76 s on 16 vCPUs (Intel Xeon)."]}}